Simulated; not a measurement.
{"title": "Na dissolved in W₂C", "series": ["Guests in W₂C, between the sites", "Guests in W₂C, on the W site", "Na in conducting carbides, between the sites", "Na in conducting carbides, on a metal's site"], "method": "Plane-wave PAW DFT in our DFT code, in a neutral periodic cell of the ideal crystal, of fixed size, at 0 K, with no zero-point energy or spin–orbit coupling. The learned potential PET-OMat-S 1.0 proposed starting structures, and gives none of the values. r²SCAN relaxed them with quicker settings: a 2×2×2 k-mesh, a smearing of 0.2 eV, coarser grids, larger cores for a host's late metals, and plane waves that fade out around 390 eV. r²SCAN's energies are single points at those structures, on a 6×6×6 mesh (interpolated from a coarser one) with that cutoff at 390 eV and a search for lower electronic and magnetic states, and are extrapolated from a smearing of 0.1 eV to none. PBEsol, RPBE and optB86b-vdW gave single points on the coarse mesh, with spin only where r²SCAN has moments and with those structures stretched to each one's own lattice, and take r²SCAN's correction for the mesh.", "definitions": "A solution energy is that of putting one guest atom in the crystal, and is positive where that costs energy. The guest comes from body-centred cubic Na. A removed host atom goes to a reservoir at either of two limits. Each is where the host meets that pure element (body-centred cubic W; diamond) or, if that comes first, where the other element's vacancies cost nothing. Each method has its own limits, which are named as in r²SCAN. These are outer bounds, which ignore antisites, the host's other compounds and any that the guest would form. A relaxation volume is by how much the defect would swell the crystal at a fixed shape (which the bulk modulus also assumes), from the cell's pressure. The strain energy is roughly what that swelling would take off the solution energy, and hasn't been taken off. A route's highest saddle includes the making of any vacancy, and so is its activation energy in equilibrium, along its easiest direction. Routes and sites that aren't listed aren't compared, and may be lower.", "known_errors": "These solution energies haven't been checked against measurements. Interstitials' barriers in compounds haven't been checked against measurements. In compounds, activation energies were on average 51% off the measured ones, and 9 of 10 were too high. That misses our mark for the values. In tests, a final mesh 1.6 times as dense moved 9 solution energies by 0.03 eV on average (0.9% of their size, and 0.06 eV at most). Cells of twice the size moved 15 solution energies by 0.05 eV on average (1.4% of their size, and 0.19 eV at most). VASP in our DFT code's place moved 9 solution energies by 0.01 eV on average (0.3% of their size, and 0.03 eV at most).", "host": {"name": "W₂C", "structure": "ε-Fe₂N type, a hexagonal metal with half its octahedral holes filled", "space_group": "P-31m (162)", "r²SCAN lattice constants, Å": [5.226, 5.226, 4.745], "r²SCAN bulk modulus, GPa": 352, "supercell": "108 sites, at least 11.48 Å from their images", "formation energy, eV per atom": {"r²SCAN": -0.03, "PBEsol": -0.08, "RPBE": -0.05, "optB86b-vdW": -0.07}, "r²SCAN mean Bader charges, e": {"W": 0.89, "C": -1.78}, "r²SCAN chemical potentials, in eV from the pure elements'": {"W-rich": {"W": 0.0, "C": -0.08}, "C-rich": {"W": -0.04, "C": 0.0}}}, "sites": {"on the W site": {"solution energy, eV": {"against pure W": {"r²SCAN": 1.58, "PBEsol": 2.07, "RPBE": 1.92, "optB86b-vdW": 1.85}, "W-rich": {"r²SCAN": 1.58, "PBEsol": 2.05, "RPBE": 1.89, "optB86b-vdW": 1.83}, "C-rich": {"r²SCAN": 1.54, "PBEsol": 1.95, "RPBE": 1.84, "optB86b-vdW": 1.75}}, "agreement": "r²SCAN, PBEsol, RPBE and optB86b-vdW put its value against pure W from 1.58 to 2.07 eV, a spread of 31% of r²SCAN's value.", "in r²SCAN": {"guest's nearest atoms' distances, Å": {"C": [2.17, 2.21, 2.21]}, "guest's Bader charge, e": 0.77, "guest's Bader volume, Å³": 6.2, "guest's moment, μB": 0.0, "relaxation volume, Å³": 2.5, "those distances in the perfect crystal, Å": {"C": [2.1, 2.12, 2.12]}, "guest's distance from the site, Å": 0.08, "largest move of a host atom, Å": 0.14, "strain energy of the fixed cell, eV": 0.01, "atoms around the guest (x y z from it, Å)": "C -0.93 -1.60 1.14; C 1.78 -0.04 -1.30; C -0.93 1.52 -1.30; W 0.80 -1.55 2.30; W -1.75 -0.08 2.30; W 0.86 1.48 -2.43; W 0.90 1.56 2.39; W 2.63 1.44 -0.08; W -0.07 3.00 -0.08; W 2.65 -1.55 -0.11; W -2.66 1.52 -0.11; W 0.94 -1.51 -2.52; W -1.78 0.06 -2.52; W -0.01 -3.10 0.00; W -2.69 -1.56 0.00"}}, "added, as an interstitial": {"solution energy, eV": {"r²SCAN": 6.27, "PBEsol": 6.49, "RPBE": 6.58, "optB86b-vdW": 6.16}, "agreement": "r²SCAN, PBEsol, RPBE and optB86b-vdW put it from 6.16 to 6.58 eV, a spread of 7% of r²SCAN's value.", "in r²SCAN": {"form": "The guest lies off the sites, 1.9 Å from the nearest.", "guest's nearest atoms' distances, Å": {"C": [2.31, 2.31, 2.67, 2.74, 2.91], "W": [2.43, 2.46, 2.5, 2.57, 2.61, 2.64]}, "guest's Bader charge, e": 0.7, "guest's Bader volume, Å³": 5.8, "guest's moment, μB": 0.0, "relaxation volume, Å³": 12.8, "atoms around the guest (x y z from it, Å)": "C 0.08 0.25 2.29; C 0.08 0.25 -2.29; W -0.99 -1.59 -1.54; W 1.17 -1.56 1.51; W -2.00 0.29 1.48; W 2.11 0.29 -1.44; W -0.90 2.00 -1.42; W 1.07 1.97 1.40; C 0.08 -2.67 0.00; C -2.45 -1.21 0.01; C 2.64 -1.22 -0.01; C -2.48 1.74 -0.01; C 2.66 1.74 0.00; C 0.08 3.23 0.00; W -1.63 -2.72 1.18; W 1.80 -2.73 -1.18", "strain energy of the fixed cell, eV": 0.13}}}, "compared": {"W-rich": {"lowest of these sites": {"r²SCAN": "W site", "PBEsol": "W site", "RPBE": "W site", "optB86b-vdW": "W site"}, "each route's highest saddle over the guest on its lowest site, eV": {"as an interstitial": {"r²SCAN": 6.16, "PBEsol": 5.88, "RPBE": 6.06, "optB86b-vdW": 5.82}, "by W vacancies": {"r²SCAN": 4.58, "PBEsol": 5.14, "RPBE": 4.49, "optB86b-vdW": 4.81}}, "lowest of these routes": {"r²SCAN": "by W vacancies", "PBEsol": "by W vacancies", "RPBE": "by W vacancies", "optB86b-vdW": "by W vacancies"}}, "C-rich": {"lowest of these sites": {"r²SCAN": "W site", "PBEsol": "W site", "RPBE": "W site", "optB86b-vdW": "W site"}, "each route's highest saddle over the guest on its lowest site, eV": {"as an interstitial": {"r²SCAN": 6.2, "PBEsol": 5.99, "RPBE": 6.12, "optB86b-vdW": 5.9}, "by W vacancies": {"r²SCAN": 4.54, "PBEsol": 5.04, "RPBE": 4.44, "optB86b-vdW": 4.73}}, "lowest of these routes": {"r²SCAN": "by W vacancies", "PBEsol": "by W vacancies", "RPBE": "by W vacancies", "optB86b-vdW": "by W vacancies"}}}, "run_times": ["r²SCAN relaxation of the perfect supercell, in our DFT code (108 atoms): 67 s on 16 vCPUs (AMD EPYC).", "r²SCAN single points at the full cutoff, on the fine mesh with a search for lower electronic states, and on the coarse mesh, in our DFT code (108 atoms): 390 s on 32 vCPUs (AMD EPYC).", "single points in PBEsol, RPBE, optB86b-vdW, in our DFT code (108 atoms): 149 s on 8 vCPUs (AMD EPYC).", "relaxations of a reference crystal or molecule in each functional, in our DFT code, 8 runs (1 to 9 atoms): 4 to 70 s each on 8 vCPUs (AMD EPYC).", "a search for single sites' forms with the learned potential PET-OMat-S 1.0, which only proposes structures (108 atoms): 50 s on 4 vCPUs (Intel Xeon).", "r²SCAN relaxations of one site, in our DFT code (108 atoms): 84 s on 8 vCPUs (AMD EPYC 9755).", "r²SCAN single points at the full cutoff, on the fine mesh with a search for lower electronic states, and on the coarse mesh, in our DFT code, 4 runs (108 to 109 atoms): 32 to 43 s each on one H100.", "single points in PBEsol, RPBE, optB86b-vdW, in our DFT code, 2 runs (108 to 109 atoms): 10 to 24 s each on one H100.", "a search for forms and paths with the learned potential PET-OMat-S 1.0, which only proposes structures (109 atoms): 1,303 s on 8 vCPUs (AMD EPYC).", "a stretch of the search for the lowest path, which is many r²SCAN relaxations and elastic bands, in our DFT code (109 atoms): 661 s on one H100."]}